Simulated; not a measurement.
{"formula": "ScFe4Ga", "space_group": "F-43m", "property": "relaxed structure and formation energy", "method": {"name": "r²SCAN", "program": "dft", "known_error": "On magnetic metals in our tests, it missed measured formation enthalpies by 0.08 eV per atom and volumes by 2% on average. Its competing phases and elements may have used any of our builds. Put on one zero, their energies agreed within 0.13 meV per atom in nine of ten, but about one magnetic run in fifty ended in another state."}, "notes": ["A learned potential took the relaxation's first steps, and DFT finished it. No distortion of lower symmetry was looked for, except any that an order of spins or orbitals brings, so the crystal may be unstable against one.", "The hull is built from a list of measured and predicted phases of these elements, in the same method. Most of those were relaxed by a learned potential and then loosely by DFT, which in a few left the potential's cell as it was.", "In our tests the cohesive energies of 22 transition metals missed by 0.4 eV per atom on average, and a compound carries its elements' errors in proportion.", "The states at the Fermi level are averaged over about 0.1 eV.", "The formation energy is relative to hcp Sc (ferromagnetic in r²SCAN, unlike the real metal; the moments lower that metal by about 40 meV per Sc atom), ferromagnetic bcc Fe and α-Ga.", "Our list of phases has no other structure of this formula, so none was compared.", "r²SCAN puts the magnetic metals Cr, Fe and Co too low in energy beside many of their compounds, so one that has been made can seem unstable, most of all where that element is among its competing phases. In our tests, the formation energies of CoSb, Co₂P, Zr₂Co, HfCo₂, FeGe, FeSi and Cr₃Si lay about 0.1 to 0.2 eV per atom above measured ones, but those of Pt's alloys with Cr or Fe (CrPt₃, FePt, FePt₃ and Fe₃Pt) lay about as far below.", "r²SCAN can give a metal moments that are too large, or that the real one lacks, and can choose the wrong order."], "structure": {"cell": {"a": 6.918}, "sites": [["Sc", "4a", 0, 0, 0], ["Fe", "16e", 0.6253, 0.6253, 0.6253], ["Ga", "4c", 0.25, 0.25, 0.25]], "relaxed_in": "r²SCAN", "before_relaxation": {"source": "a calculated one from the Alexandria database", "space_group": "F-43m", "cell": {"a": 6.827}, "sites": [["Sc", "4a", 0, 0, 0], ["Fe", "16e", 0.6241, 0.6241, 0.6241], ["Ga", "4c", 0.25, 0.25, 0.25]]}}, "values": {"formation_energy_eV_per_atom": -0.093, "energy_above_hull_meV_per_atom": 135, "cohesive_energy_eV_per_atom": 4.35, "band_gap_eV": 0.0, "states_at_fermi_level_per_eV_per_atom": 1.05, "unenhanced_sommerfeld_coefficient_mJ_per_K2_per_mol_of_atoms": 2.48, "density_g_per_cm3": 6.78, "volume_Å3_per_atom": 13.79, "magnetic_order": "ferromagnetic", "kind_of_order_is_decided_in_this_method": true, "net_moment_μB_per_formula_unit": 8.88, "dimensions_of_bonding": 3, "is_polar": false, "nearest_neighbours_Å": {"Fe–Fe": 2.44, "Fe–Ga": 2.87, "Sc–Fe": 2.87}, "neighbours": {"Sc": "12 Fe at 2.87 Å and 4 Ga at 3.00 Å", "Fe": "6 Fe (3 at 2.44 and 3 at 2.45 Å), 3 Sc at 2.87 Å and 3 Ga at 2.87 Å [icosahedron]", "Ga": "12 Fe at 2.87 Å and 4 Sc at 3.00 Å"}, "lowest_mixture_of_other_formulas": [{"formula": "Fe", "share_of_atoms": 0.667}, {"formula": "ScGa", "space_group": "Cmcm", "share_of_atoms": 0.333, "formation_energy_eV_per_atom": -0.683, "structure_is_from": "the Materials Project"}], "energy_above_that_mixture_meV_per_atom": 135}, "run_times": {"relaxation_and_ground_state": ["The learned potential PET-OMat, first guess at the structure, which DFT may not use (6 atoms): 10 s on 4 vCPUs (AMD EPYC).", "r²SCAN single point, 2 runs (6 atoms, spin-polarised): 11 s (5×5×5 k-mesh) and 14 s (7×7×7 k-mesh, light settings) on 4 vCPUs (AMD EPYC).", "r²SCAN relaxation (6 atoms, 8×8×8 k-mesh, spin-polarised, 6 steps): 16 s on 4 vCPUs (AMD EPYC).", "r²SCAN relaxation, 4 runs (spin-polarised): from 16 s to 21 s (both of those: 12 atoms, 256 k-points, 6 steps) on 16 vCPUs (AMD EPYC), summing to 70 s.", "r²SCAN single point, 11 runs: from 6 s (6 atoms, 7×7×7 k-mesh, light settings) to 41 s (12 atoms, 216 k-points, spin-polarised, light settings) on 4 vCPUs (AMD EPYC), summing to 3.4 min.", "r²SCAN single point (12 atoms, 500 k-points, spin-polarised): 13 s on 16 vCPUs (AMD EPYC).", "r²SCAN single point with band energies (6 atoms, 10×10×10 k-mesh, bands at 108 k-points, spin-polarised): 27 s on 4 vCPUs (AMD EPYC).", "Together these used 41 vCPU-minutes."]}}